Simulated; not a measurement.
{"formula": "La2RhPt3Ge4", "space_group": "P-4m2", "property": "relaxed structure and formation energy", "method": {"name": "r²SCAN", "program": "dft", "known_error": "On alloys and other crystals with few anions or none in our tests, it missed measured formation enthalpies by 0.05 eV per atom and volumes by 1.5% on average. Its competing phases and elements may have used any of our builds. Put on one zero, their energies agreed within 0.13 meV per atom in nine of ten, but about one magnetic run in fifty ended in another state."}, "notes": ["A learned potential took the relaxation's first steps, and DFT finished it. No distortion of lower symmetry was looked for, except any that an order of spins or orbitals brings, so the crystal may be unstable against one.", "The values with spin–orbit coupling rest on a further run, with no atom moved and the spins started along c. All the others leave it out.", "The hull is built from a list of measured and predicted phases of these elements, in the same method. Most of those were relaxed by a learned potential and then loosely by DFT, which in a few left the potential's cell as it was.", "In our tests the cohesive energies of 22 transition metals missed by 0.4 eV per atom on average, and a compound carries its elements' errors in proportion.", "The states at the Fermi level are averaged over about 0.1 eV.", "A label such as Pt1 counts that element's sites, in the structure's order.", "The formation energy is relative to double hcp La, fcc Rh, fcc Pt and diamond Ge.", "Our list of phases has no other structure of this formula, so none was compared.", "The magnetic orders were compared without spin–orbit coupling, which is strong on Rh, and can change which is lowest."], "caution": "Some of these results are doubtful; see the notes after them.", "values": {"formation_energy_eV_per_atom": -1.024, "energy_above_hull_meV_per_atom": 13, "cohesive_energy_eV_per_atom": 5.61, "band_gap_eV": 0.0, "states_at_fermi_level_per_eV_per_atom": 0.51, "unenhanced_sommerfeld_coefficient_mJ_per_K2_per_mol_of_atoms": 1.19, "density_g_per_cm3": 10.86, "volume_Å3_per_atom": 19.22, "magnetic_order": "ferromagnetic", "kind_of_order_is_decided_in_this_method": false, "net_moment_μB_per_formula_unit": 0.57, "formation_energy_with_spin_orbit_eV_per_atom": -1.014, "band_gap_with_spin_orbit_eV": 0.0, "states_at_fermi_level_with_spin_orbit_per_eV_per_atom": 0.55, "dimensions_of_bonding": 3, "is_polar": false, "nearest_neighbours_Å": {"Pt–Ge": 2.51, "Rh–Ge": 2.53, "La–Ge": 3.31}, "neighbours": {"La": "8 Ge (4 at 3.31 and 4 at 3.33 Å), 6 Pt (4 at 3.31 and 2 at 3.38 Å) and 2 Rh at 3.38 Å [1 more Ge at 3.89 Å]", "Rh": "4 Ge at 2.53 Å, 4 Pt at 3.07 Å and 4 La at 3.38 Å", "Pt1": "4 Ge at 2.53 Å, 4 Rh at 3.07 Å and 4 La at 3.38 Å", "Pt2": "5 Ge (1 at 2.51 and 4 at 2.52 Å) and 4 La at 3.31 Å", "Ge1 and Ge2": "4 Pt at 2.52 Å, 4 Ge at 3.07 Å and 4 La at 3.31 Å", "Ge3": "3 Pt (1 at 2.51 and 2 at 2.53 Å), 2 Rh at 2.53 Å and 4 La at 3.33 Å [1 more La at 3.89 Å]"}, "shortest_distances_of_other_pairs_Å": {"Pt–Pt": 3.99}, "lowest_mixture_of_other_formulas": [{"formula": "LaPt2Ge2", "space_group": "P2_1/c", "share_of_atoms": 0.5, "formation_energy_eV_per_atom": -1.045, "structure_is_from": "the Materials Project"}, {"formula": "LaRhPtGe2", "space_group": "P4/nmm", "share_of_atoms": 0.5, "formation_energy_eV_per_atom": -1.028, "structure_is_by_analogy": true}], "energy_above_that_mixture_meV_per_atom": 13}, "structure": {"cell": {"a": 4.349, "c": 10.163}, "sites": [["La", "2g", 0, 0.5, 0.2549], ["Rh", "1a", 0, 0, 0], ["Pt", "1b", 0.5, 0.5, 0], ["Pt", "2g", 0, 0.5, 0.6252], ["Ge", "1c", 0.5, 0.5, 0.5], ["Ge", "1d", 0, 0, 0.5], ["Ge", "2g", 0, 0.5, 0.872]], "relaxed_in": "r²SCAN", "before_relaxation": {"source": "a calculated one from the Alexandria database", "space_group": "P-4m2", "cell": {"a": 4.371, "c": 10.241}, "sites": [["La", "2g", 0, 0.5, 0.2536], ["Rh", "1a", 0, 0, 0], ["Pt", "1b", 0.5, 0.5, 0], ["Pt", "2g", 0, 0.5, 0.6281], ["Ge", "1c", 0.5, 0.5, 0.5], ["Ge", "1d", 0, 0, 0.5], ["Ge", "2g", 0, 0.5, 0.8724]]}}, "notes_on_the_results": {"notes": ["The magnetic order is undecided, since the lowest states are too close to rank with confidence. DFT often gives a metal weak moments that the real one lacks, so this one's may not be real.", "Spin–orbit coupling takes its largest spin moment from 0.37 to 0.10 μB."]}, "run_times": {"relaxation_and_ground_state": ["The learned potential PET-MAD, first guess at the structure, which DFT may not use (10 atoms): 16 s on 4 vCPUs (AMD EPYC).", "r²SCAN single point, 6 runs (10 atoms): from 14 s (192 k-points, light settings) to 31 s (256 k-points, spin-polarised, light settings) on 4 vCPUs (AMD EPYC), summing to 2.3 min.", "r²SCAN single point, 7 runs (spin-polarised): from 18 s (20 atoms, 100 k-points, light settings) to 81 s (40 atoms, 49 k-points, light settings) on 16 vCPUs (AMD EPYC), summing to 4.3 min.", "r²SCAN relaxation (10 atoms, 196 k-points, spin-polarised, 5 steps): 22 s on 16 vCPUs (AMD EPYC).", "r²SCAN single point, 2 runs (20 atoms, 96 k-points, spin-polarised, light settings): 72 s to 6.3 min each on 16 vCPUs (AMD EPYC).", "r²SCAN single point with band energies (10 atoms, 512 k-points, bands at 126 k-points, spin-polarised): 39 s on 16 vCPUs (AMD EPYC).", "r²SCAN single point with density of states (10 atoms, 147 k-points, 1,176-point k-mesh for the density of states, spin-polarised): 34 s on 16 vCPUs (AMD EPYC).", "r²SCAN+SOC single point with density of states (10 atoms, 147 k-points, 1,176-point k-mesh for the density of states): 61 s on 16 vCPUs (AMD EPYC).", "Together these used 4.0 vCPU-hours."]}}